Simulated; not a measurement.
{"case": "Pb in place of Ge or Si at the interface of Si₀.₅Ge₀.₅ on Si(001)", "method": "The results below are calculated by density functional theory, and not measured. Each follows the name of its functional. The learned potential PET-MAD relaxed 182 starting structures. From its lowest and displacements of the best, r²SCAN in our DFT code (PAW, 500 eV, Gaussian smearing of 0.1 eV) relaxed 23 to 0.02 eV/Å on a shifted 3×3 k-mesh, and gave the listed sites' values on 7×7. The cell keeps the clean superlattice's size. HSE06, also in our DFT code, ran on the whole cell at r²SCAN's structures. Its value is its difference from r²SCAN on 3×3, added to r²SCAN's. Taking that on 2×2 instead moves the energies and shifts that are given by up to 0.01 eV. Band edges are the bulk crystal's in the same functional, placed in the cell by the potential at its atoms. For the lower density, only each region's lowest site, and any undistorted rival of a distorted one, were relaxed again by r²SCAN in a wider cell, with spin where they had it and values on 4×4. The meshes leave a change of under about 0.03 eV between the densities unresolved. A site has spin only where a moment is given. Nothing has spin–orbit coupling.", "check_against_measurements": "Eight partition energies, of B, P and As between Si or Ge and SiGe and of Be and Zn at junctions on GaAs and InP, were compared with values worked out from measured concentrations, after scaling to the measured alloy where that differed. r²SCAN had the preferred side right in all eight and missed them by 0.05 eV (root mean square), and HSE06 by 0.07 eV, against 0.12 eV for guessing no preference. Arsenic was tested only against Ge, and the values on Si are means over two ordered alloys, of which that with 25% Ge gave P no preference. No measurement tested the segregation energies to the interface itself, the shifts, the offsets, any interstitial, any other dopant or host, or any other sort of junction.", "numerical_checks": "In 13 cases at such junctions, r²SCAN single points in VASP came within 0.02 eV of our DFT code's for one segregation energy each and any shift, and a finer k-mesh moved those by up to 0.02 eV. A longer search found no lower site for that energy. In eight more, with Li, Na, Cu, Br, Tl, Pb, Sc and Cd, r²SCAN in VASP came within 0.03 eV.", "limits": "This is one ordered interface at 0 K, with one dopant atom in each cell. It has no steps, dislocations, vacancies, clusters or second phases, which can dominate a real sample, and nothing tests whether so much of the dopant would dissolve.", "interface": "Calculated figures here are r²SCAN's, unless another method is named. The cell is a coherent (001) superlattice of 27 Å of Si and 28 Å of Si₀.₅Ge₀.₅, in the diamond structure, at r²SCAN's lattice constant of Si (a = 5.444 Å). The Si₀.₅Ge₀.₅ is compressed by 1.9% in the plane. The Si₀.₅Ge₀.₅ is an ordered stand-in for the random alloy, in which every atom has two Ge and two Si neighbours. The atoms and the period were relaxed in r²SCAN from the ideal lattice's sites. No intermixed or stepped interface was tried, and there are no dislocations.", "definitions": "The segregation energy is that of the cell with Pb on the lowest site found at the interface, less that with it on the lowest found in one side's interior, both in place of Ge or Si. It is negative where the dopant prefers the interface, which reaches from about 3.6 Å under the boundary to 2.8 Å over it. The boundary is the height at which Si, below, meets Si₀.₅Ge₀.₅. The energies in sites count from that lowest site at the interface. Every cell is neutral and has one dopant, so in an interior too the dopants form a sheet. Its carriers can pass to the other side, 1 to 2 nm away, so that reference isn't a bulk crystal's at a set Fermi level. The shift is the rise that the dopant gives to the bands of Si₀.₅Ge₀.₅ against those of Si, from the electrostatic potential at each side's deep atoms, followed along its slope to the boundary. Only one of the cell's two interfaces is doped. An offset is the edge of Si₀.₅Ge₀.₅ less that of Si. Pb was also tried as an interstitial, with DFT only where the potential put that near the lowest. Sites that replace different atoms are compared at the chemical potentials that the crystals Si and SiGe set.", "warnings": ["The alloy is one ordered arrangement. In r²SCAN two such alloys on Si departed from a steady trend with Ge by about 0.1 eV in the conduction offset and 0.06 eV in donors' energies, so smaller values needn't have a random alloy's sign."], "dopant_density_in_1e14_per_cm2": 1.69, "segregation_energy_eV": {"from the interior of Si": {"r2SCAN": -0.05, "HSE06": -0.05}, "from the interior of Si₀.₅Ge₀.₅": {"r2SCAN": -0.01, "HSE06": -0.01}}, "band_offset_shift_eV": {"r2SCAN": -0.01, "HSE06": -0.01}, "lowest_site_at_the_interface": {"relaxed_in": "r2SCAN", "place": "the first atomic layer of Si", "sort": "in place of Si", "height_over_the_boundary_A": -0.7, "neighbours": "3 Si at 2.56 to 2.57 Å and 1 Ge at 2.60 Å", "replaces_atom": 77}, "partition_energy_eV": {"inside Si₀.₅Ge₀.₅ less inside Si": {"r2SCAN": -0.04, "HSE06": -0.04}}, "band_offsets_eV": {"r2SCAN": {"clean": {"valence": 0.33, "conduction": 0.1}, "doped": {"valence": 0.32, "conduction": 0.09}}, "HSE06": {"clean": {"valence": 0.38, "conduction": 0.08}, "doped": {"valence": 0.37, "conduction": 0.07}}}, "at_a_lower_density_in_r2SCAN": {"dopant_density_in_1e14_per_cm2": 0.84, "segregation_energy_eV": {"from the interior of Si": -0.05, "from the interior of Si₀.₅Ge₀.₅": -0.02}, "band_offset_shift_eV": 0.0, "neighbours_at_the_interface": "3 Si at 2.58 Å and 1 Ge at 2.61 Å"}, "sites": [{"relaxed_in": "r2SCAN", "place": "the interior of Si", "sort": "in place of Si", "height_over_the_boundary_A": -14.3, "neighbours": "4 Si at 2.56 to 2.57 Å", "replaces_atom": 37, "counts_as_the_interface": false, "energy_eV": {"r2SCAN": 0.05, "HSE06": 0.05}}, {"relaxed_in": "r2SCAN", "place": "the sixth atomic layer of Si", "sort": "in place of Si", "height_over_the_boundary_A": -7.5, "neighbours": "4 Si at 2.56 to 2.57 Å", "replaces_atom": 57, "counts_as_the_interface": false, "energy_eV": {"r2SCAN": 0.05}}, {"relaxed_in": "r2SCAN", "place": "the third atomic layer of Si", "sort": "in place of Si", "height_over_the_boundary_A": -3.4, "neighbours": "4 Si at 2.57 Å", "replaces_atom": 71, "counts_as_the_interface": true, "energy_eV": {"r2SCAN": 0.02}, "band_offset_shift_eV": {"r2SCAN": 0.0}}, {"relaxed_in": "r2SCAN", "place": "the first atomic layer of Si", "sort": "in place of Si", "height_over_the_boundary_A": -0.7, "neighbours": "3 Si at 2.56 to 2.57 Å and 1 Ge at 2.60 Å", "replaces_atom": 77, "counts_as_the_interface": true, "energy_eV": {"r2SCAN": 0.0, "HSE06": 0.0}, "band_offset_shift_eV": {"r2SCAN": -0.01, "HSE06": -0.01}}, {"relaxed_in": "r2SCAN", "place": "the second atomic layer of Si₀.₅Ge₀.₅", "sort": "in place of Ge", "height_over_the_boundary_A": 2.1, "neighbours": "2 Si at 2.56 Å and 2 Ge at 2.60 Å", "replaces_atom": 85, "counts_as_the_interface": true, "energy_eV": {"r2SCAN": 0.01, "HSE06": 0.01}, "band_offset_shift_eV": {"r2SCAN": -0.01, "HSE06": -0.01}}, {"relaxed_in": "r2SCAN", "place": "the second atomic layer of Si₀.₅Ge₀.₅", "sort": "in place of Si", "height_over_the_boundary_A": 2.1, "neighbours": "2 Si at 2.56 Å and 2 Ge at 2.60 Å", "replaces_atom": 87, "counts_as_the_interface": true, "energy_eV": {"r2SCAN": 0.03}, "band_offset_shift_eV": {"r2SCAN": -0.01}}, {"relaxed_in": "r2SCAN", "place": "the interior of Si₀.₅Ge₀.₅", "sort": "in place of Si", "height_over_the_boundary_A": 13.3, "neighbours": "2 Si at 2.56 Å and 2 Ge at 2.60 Å", "replaces_atom": 119, "counts_as_the_interface": false, "energy_eV": {"r2SCAN": 0.01, "HSE06": 0.01}}, {"relaxed_in": "r2SCAN", "place": "the interior of Si₀.₅Ge₀.₅", "sort": "in place of Ge", "height_over_the_boundary_A": 13.4, "neighbours": "2 Si at 2.56 Å and 2 Ge at 2.59 to 2.60 Å", "replaces_atom": 117, "counts_as_the_interface": false, "energy_eV": {"r2SCAN": 0.03}}], "change_in_an_electrons_potential_energy": {"about": "In r²SCAN, with the dopant on that lowest site: the median over the other atoms in slices of 4 Å, against the deep atoms of Si.", "height_over_the_boundary_A": [-26, -22, -18, -14, -10, -6, -2, 2, 6, 11, 14, 18, 22, 26], "eV": [0.0, 0.0, 0.0, 0.0, 0.0, -0.02, -0.02, -0.03, -0.01, -0.01, -0.01, -0.01, 0.0, 0.0]}, "structures": {"about": "Cartesian positions in Å, both relaxed in r²SCAN. The doped one has the lowest site at the interface, and began from PET-MAD's relaxed structure. Atoms count from 1.", "cell": [[7.6995, 0.0, 0.0], [0.0, 7.6995, 0.0], [0.0, 0.0, 55.3415]], "boundary_z": 27.25, "clean": ["Si 0.008 -0.029 0.707", "Si 3.858 3.821 0.707", "Si 3.843 0.025 0.694", "Si -0.007 3.874 0.694", "Si 1.928 0.006 2.065", "Si 5.778 3.856 2.066", "Si 5.772 -0.008 2.053", "Si 1.922 3.841 2.052", "Si 1.918 1.927 3.427", "Si 5.767 5.777 3.427", "Si 1.932 5.771 3.414", "Si 5.782 1.921 3.414", "Si 3.852 1.925 4.776", "Si 0.003 5.775 4.775", "Si 3.846 5.772 4.788", "Si -0.003 1.922 4.788", "Si 0.001 -0.004 6.144", "Si 3.850 3.846 6.144", "Si 3.849 0.001 6.142", "Si -0.001 3.851 6.142", "Si 1.925 0.000 7.505", "Si 5.775 3.850 7.505", "Si 5.774 -0.003 7.503", "Si 1.924 3.847 7.503", "Si 1.923 1.924 8.866", "Si 5.773 5.774 8.866", "Si 1.926 5.773 8.864", "Si 5.775 1.923 8.864", "Si 3.850 1.924 10.226", "Si 0.000 5.773 10.226", "Si 3.849 5.773 10.227", "Si -0.001 1.924 10.227", "Si -0.001 -0.002 11.588", "Si 3.850 3.848 11.588", "Si 3.849 -0.001 11.588", "Si 0.000 3.849 11.588", "Si 1.924 -0.001 12.949", "Si 5.774 3.849 12.949", "Si 5.774 -0.001 12.949", "Si 1.925 3.848 12.949", "Si 1.925 1.923 14.311", "Si 5.774 5.773 14.311", "Si 1.924 5.774 14.310", "Si 5.774 1.924 14.310", "Si 3.849 1.923 15.672", "Si 0.000 5.773 15.672", "Si 3.849 5.774 15.672", "Si 0.000 1.924 15.672", "Si -0.001 -0.001 17.032", "Si 3.849 3.849 17.032", "Si 3.850 -0.002 17.034", "Si 0.000 3.848 17.034", "Si 1.923 -0.001 18.394", "Si 5.773 3.849 18.393", "Si 5.775 0.000 18.395", "Si 1.925 3.849 18.395", "Si 1.925 1.923 19.755", "Si 5.775 5.773 19.755", "Si 1.924 5.775 19.757", "Si 5.774 1.925 19.757", "Si 3.849 1.922 21.118", "Si -0.001 5.772 21.118", "Si 3.851 5.778 21.116", "Si 0.001 1.928 21.116", "Si -0.003 0.002 22.472", "Si 3.847 3.852 22.472", "Si 3.852 -0.001 22.485", "Si 0.003 3.849 22.485", "Si 1.917 -0.001 23.833", "Si 5.768 3.848 23.833", "Si 5.782 0.004 23.846", "Si 1.932 3.854 23.846", "Si 1.929 1.919 25.195", "Si 5.779 5.769 25.195", "Si 1.922 5.784 25.208", "Si 5.772 1.934 25.208", "Si 3.844 1.901 26.567", "Si -0.007 5.751 26.567", "Si 3.858 5.804 26.553", "Si 0.008 1.955 26.553", "Ge -0.032 0.011 27.934", "Ge 3.818 3.860 27.934", "Si 3.875 -0.005 27.949", "Si 0.025 3.845 27.950", "Ge 1.940 -0.030 29.343", "Ge 5.789 3.819 29.343", "Si 5.756 0.026 29.358", "Si 1.906 3.877 29.358", "Ge 1.954 1.942 30.748", "Ge 5.804 5.792 30.748", "Si 1.897 5.758 30.763", "Si 5.746 1.907 30.763", "Si 3.866 1.905 32.169", "Si 0.016 5.754 32.169", "Ge 3.832 5.799 32.154", "Ge -0.018 1.949 32.154", "Ge -0.024 -0.017 33.567", "Ge 3.826 3.833 33.566", "Si 3.870 0.018 33.569", "Si 0.020 3.867 33.569", "Ge 1.945 -0.023 34.973", "Ge 5.794 3.827 34.972", "Si 5.754 0.022 34.976", "Si 1.905 3.871 34.975", "Ge 1.948 1.946 36.379", "Ge 5.797 5.796 36.379", "Si 1.903 5.756 36.381", "Si 5.753 1.907 36.381", "Si 3.869 1.906 37.788", "Si 0.018 5.756 37.787", "Ge 3.828 5.797 37.785", "Ge -0.021 1.948 37.785", "Ge -0.023 -0.020 39.192", "Ge 3.827 3.830 39.192", "Si 3.869 0.020 39.192", "Si 0.019 3.870 39.192", "Ge 1.945 -0.021 40.598", "Ge 5.796 3.829 40.598", "Si 5.754 0.021 40.598", "Si 1.904 3.871 40.598", "Ge 1.945 1.948 42.004", "Ge 5.796 5.797 42.004", "Si 1.904 5.756 42.004", "Si 5.754 1.906 42.004", "Si 3.869 1.907 43.410", "Si 0.019 5.756 43.410", "Ge 3.827 5.797 43.410", "Ge -0.023 1.947 43.411", "Ge -0.022 -0.021 44.818", "Ge 3.828 3.829 44.817", "Si 3.868 0.021 44.815", "Si 0.018 3.871 44.815", "Ge 1.948 -0.020 46.224", "Ge 5.796 3.830 46.224", "Si 5.752 0.021 46.221", "Si 1.903 3.870 46.221", "Ge 1.945 1.949 47.629", "Ge 5.793 5.799 47.630", "Si 1.904 5.755 47.627", "Si 5.754 1.905 47.627", "Si 3.870 1.909 49.033", "Si 0.019 5.759 49.032", "Ge 3.825 5.792 49.036", "Ge -0.024 1.943 49.036", "Ge -0.018 -0.023 50.448", "Ge 3.832 3.826 50.448", "Si 3.865 0.022 50.433", "Si 0.016 3.872 50.433", "Ge 1.954 -0.016 51.854", "Ge 5.804 3.833 51.854", "Si 5.746 0.018 51.839", "Si 1.897 3.869 51.839", "Ge 1.939 1.957 53.259", "Ge 5.790 5.806 53.259", "Si 1.906 5.749 53.245", "Si 5.756 1.899 53.244", "Si 3.875 1.930 54.652", "Si 0.025 5.780 54.653", "Ge 3.818 5.765 54.668", "Ge -0.032 1.915 54.668"], "doped": ["Si 0.011 -0.024 0.693", "Si 3.861 3.826 0.693", "Si 3.846 0.030 0.679", "Si -0.004 3.880 0.679", "Si 1.932 0.012 2.048", "Si 5.782 3.862 2.048", "Si 5.775 -0.003 2.034", "Si 1.926 3.847 2.034", "Si 1.920 1.933 3.405", "Si 5.770 5.783 3.406", "Si 1.935 5.776 3.392", "Si 5.785 1.927 3.392", "Si 3.856 1.932 4.749", "Si 0.006 5.781 4.750", "Si 3.850 5.779 4.763", "Si 0.000 1.929 4.763", "Si 0.004 0.003 6.115", "Si 3.854 3.852 6.114", "Si 3.851 0.009 6.112", "Si 0.002 3.858 6.113", "Si 1.929 0.008 7.472", "Si 5.777 3.857 7.472", "Si 5.777 0.006 7.470", "Si 1.928 3.855 7.470", "Si 1.927 1.932 8.830", "Si 5.775 5.782 8.829", "Si 1.929 5.781 8.827", "Si 5.778 1.931 8.828", "Si 3.853 1.932 10.187", "Si 0.003 5.782 10.182", "Si 3.852 5.782 10.187", "Si 0.002 1.932 10.187", "Si 0.003 0.005 11.541", "Si 3.852 3.857 11.545", "Si 3.852 0.007 11.545", "Si 0.002 3.859 11.541", "Si 1.926 0.006 12.901", "Si 5.779 3.860 12.900", "Si 5.779 0.006 12.901", "Si 1.926 3.859 12.900", "Si 1.924 1.933 14.254", "Si 5.778 5.783 14.262", "Si 1.926 5.783 14.261", "Si 5.781 1.933 14.254", "Si 3.852 1.933 15.602", "Si 0.002 5.783 15.623", "Si 3.852 5.784 15.618", "Si 0.003 1.934 15.618", "Si 0.002 0.011 16.979", "Si 3.852 3.850 16.964", "Si 3.853 0.017 16.966", "Si 0.003 3.857 16.981", "Si 1.934 0.016 18.329", "Si 5.768 3.851 18.329", "Si 5.771 0.017 18.331", "Si 1.936 3.852 18.331", "Si 1.930 1.933 19.702", "Si 5.759 5.783 19.671", "Si 1.946 5.786 19.673", "Si 5.775 1.935 19.704", "Si 3.852 1.932 21.071", "Si 0.002 5.782 20.984", "Si 3.854 5.788 21.062", "Si 0.004 1.937 21.062", "Si -0.001 -0.031 22.366", "Si 3.850 3.863 22.425", "Si 3.856 0.008 22.439", "Si 0.006 3.901 22.377", "Si 1.892 -0.023 23.754", "Si 5.799 3.890 23.753", "Si 5.813 -0.015 23.769", "Si 1.906 3.896 23.766", "Si 1.782 1.931 25.031", "Si 5.786 5.778 25.173", "Si 1.922 5.794 25.187", "Si 5.922 1.947 25.048", "Pb 3.843 1.898 26.555", "Si -0.003 5.758 26.551", "Si 3.862 5.812 26.546", "Si 0.012 1.964 26.528", "Ge -0.030 0.015 27.923", "Ge 3.817 4.016 28.067", "Si 3.881 -0.156 28.088", "Si 0.028 3.855 27.939", "Ge 1.906 -0.058 29.394", "Ge 5.823 3.848 29.389", "Si 5.795 -0.003 29.410", "Si 1.873 3.909 29.408", "Ge 1.957 1.945 30.763", "Ge 5.855 5.790 30.828", "Si 1.855 5.758 30.843", "Si 5.752 1.909 30.780", "Si 3.869 1.907 32.188", "Si 0.020 5.756 32.281", "Ge 3.836 5.801 32.176", "Ge -0.014 1.953 32.179", "Ge -0.022 0.008 33.624", "Ge 3.828 3.834 33.590", "Si 3.873 0.021 33.593", "Si 0.024 3.849 33.629", "Ge 1.956 -0.013 35.009", "Ge 5.788 3.821 35.011", "Si 5.749 0.032 35.012", "Si 1.917 3.865 35.014", "Ge 1.961 1.947 36.421", "Ge 5.798 5.798 36.405", "Si 1.909 5.758 36.408", "Si 5.747 1.908 36.423", "Si 3.872 1.908 37.833", "Si 0.022 5.758 37.810", "Ge 3.832 5.800 37.812", "Ge -0.018 1.949 37.812", "Ge -0.019 -0.019 39.215", "Ge 3.831 3.837 39.223", "Si 3.873 0.018 39.224", "Si 0.023 3.873 39.215", "Ge 1.947 -0.021 40.622", "Ge 5.801 3.833 40.622", "Si 5.760 0.021 40.623", "Si 1.906 3.875 40.622", "Ge 1.948 1.950 42.023", "Ge 5.801 5.800 42.027", "Si 1.906 5.758 42.026", "Si 5.758 1.909 42.023", "Si 3.872 1.909 43.425", "Si 0.023 5.759 43.431", "Ge 3.831 5.799 43.427", "Ge -0.019 1.949 43.427", "Ge -0.018 -0.017 44.832", "Ge 3.832 3.831 44.830", "Si 3.872 0.024 44.827", "Si 0.022 3.872 44.830", "Ge 1.951 -0.016 46.234", "Ge 5.800 3.832 46.234", "Si 5.756 0.024 46.231", "Si 1.907 3.873 46.231", "Ge 1.948 1.952 47.637", "Ge 5.797 5.802 47.636", "Si 1.908 5.758 47.633", "Si 5.757 1.908 47.634", "Si 3.873 1.913 49.037", "Si 0.023 5.762 49.036", "Ge 3.829 5.796 49.039", "Ge -0.021 1.946 49.039", "Ge -0.015 -0.019 50.448", "Ge 3.835 3.831 50.448", "Si 3.869 0.025 50.433", "Si 0.019 3.875 50.432", "Ge 1.958 -0.012 51.850", "Ge 5.808 3.838 51.850", "Si 5.750 0.022 51.835", "Si 1.900 3.872 51.835", "Ge 1.943 1.961 53.252", "Ge 5.793 5.810 53.252", "Si 1.910 5.753 53.237", "Si 5.760 1.903 53.237", "Si 3.879 1.936 54.642", "Si 0.029 5.785 54.642", "Ge 3.821 5.770 54.657", "Ge -0.028 1.920 54.657"]}, "run_times": ["r²SCAN relaxation in our DFT code, 28 runs (160 to 320 atoms): 76 to 347 s each on 16 vCPUs (AMD EPYC).", "search of the dopant's sites with the learned potential PET-MAD (160 atoms): 579 s on 16 vCPUs (AMD EPYC).", "r²SCAN single point in our DFT code, 29 runs (2 to 160 atoms): 4 to 561 s each on 16 vCPUs (AMD EPYC).", "HSE06 single point in our DFT code, 5 runs (160 atoms): 172 to 190 s each on 32 vCPUs (AMD EPYC).", "HSE06 single point in our DFT code, 7 runs (2 to 160 atoms): 7 to 158 s each on 16 vCPUs (AMD EPYC).", "r²SCAN single point in our DFT code, 4 runs (320 atoms): 284 to 478 s each on 32 vCPUs (AMD EPYC).", "r²SCAN band edges of a bulk crystal in our DFT code, 4 runs (2 to 8 atoms): 4 to 14 s each on 16 vCPUs (AMD EPYC).", "HSE06 band edges of a bulk crystal in our DFT code, 2 runs (2 to 8 atoms): 6 to 22 s each on 16 vCPUs (AMD EPYC)."]}